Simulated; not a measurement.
{"formula": "SnTe", "space_group": "Pm-3m", "property": "surface energy and work function", "of": {"face": "(1 0 0)", "termination": "half a plane of Te, with Sn at 1.93 Å beneath it as cut"}, "method": {"name": "r²SCAN+rVV10 on a slab", "program": "dft"}, "notes": ["The cut leaves half of one plane on each side, and a face that ends in a whole plane can have very different values.", "The cut breaks 26.9 Sn–Te (3.34 Å) bonds per nm², for the two new faces together.", "The slab is bare and stoichiometric. A learned potential (PET-OMat) chose its cut and starting positions, from which r²SCAN+rVV10 relaxed it, with its middle held.", "The values leave out spin–orbit coupling.", "The remaining notes are on the crystal's structure and ground state.", "A real form can lie above another if it is made at high pressure or temperature. DFT can also misrank two forms, as r²SCAN puts rutile above anatase, and hcp Co above bcc."], "caution": "Some of these results are doubtful; see the notes after them.", "values": {"surface_energy_J_per_m2": null, "work_function_eV": null}, "structure": {"cell": {"a": 3.855}, "sites": [["Sn", "1a", 0, 0, 0], ["Te", "1b", 0.5, 0.5, 0.5]], "relaxed_in": "r²SCAN+rVV10", "starting_structure": "a calculated one from the Materials Project", "slab": {"atoms": 16, "thickness_A": 15.4, "surface_cell": {"a": 5.45, "b": 5.45, "gamma": 90.0}}}, "ground_state": {"method": "r²SCAN+rVV10", "program": "dft", "energy_above_hull_meV_per_atom": 286, "magnetic_order": "none"}, "notes_on_the_results": {"notes": ["More than 3.5 Å below the face, neighbouring atoms move 0.9 Å against each other as the slab relaxes, so it may no longer be a piece of this crystal. So its figures are unreliable, and none is given as a value.", "The remaining notes are on the crystal's structure and ground state.", "The crystal lies 286 meV per atom above another structure of this formula, a measured one (COD 4031692) in space group Fm-3m."], "on_the_method": {"known_error": "None applies, since it gives no value."}}, "run_times": {"this_property": ["The learned potential PET-OMat, first guess at the structure, which DFT may not use (2 atoms): 8 s on 4 vCPUs (AMD EPYC).", "The learned potential PET-OMat, screening and relaxations of candidate slabs, 3 runs (at most 112 atoms): from 28 s (1 face) to 2.1 min (8 faces) on 16 vCPUs (AMD EPYC), summing to 3.4 min.", "r²SCAN+rVV10 relaxation in a fixed cell, 4 runs (cell with vacuum): from 16 s (12 atoms, 70 k-points, 5 steps) to 88 s (28 atoms, 28 k-points, 10 steps) on 16 vCPUs (AMD EPYC), summing to 3.4 min.", "r²SCAN+rVV10 relaxation in a fixed cell (16 atoms, 49 k-points, cell with vacuum, 5 steps): 32 s on 4 vCPUs (Intel Xeon 6975P-C).", "r²SCAN+rVV10 single point, 5 runs: from 17 s (4 atoms, 1,700 k-points) to 2.6 min (28 atoms, 60 k-points, cell with vacuum) on 4 vCPUs, summing to 4.7 min.", "r²SCAN+rVV10 single point, 3 runs (cell with vacuum): from 14 s (12 atoms, 150 k-points) to 45 s (28 atoms, 60 k-points) on 16 vCPUs (AMD EPYC), summing to 74 s.", "Together these used 2.5 vCPU-hours.", "These runs were for 5 cuts of its faces together."]}}